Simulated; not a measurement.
{"formula": "KZrSe2F", "space_group": "P2_1/m", "property": "Bader charges", "method": {"name": "r²SCAN+rVV10, with Bader's analysis of the density", "program": "our DFT code", "known_error": "In our tests on over 100 crystals, our DFT code's and VASP's mean charges of an element differed by 0.01 e in the median, and by about 0.3 e at most, in perchlorates, where our DFT code's match a calculation with all the electrons."}, "notes": ["A Bader charge is not an oxidation state: in a salt it's usually smaller, and in an alloy it also counts how the atoms share the space.", "Our own script averages the atoms' charges, and gives any maximum of the density on a bond between two like atoms of a non-metal or metalloid to those atoms.", "The remaining notes are on the crystal's structure and ground state.", "The gap in r²SCAN+rVV10 is typically 20 to 30% too narrow, by our tests."], "values": {"mean_charges_e": {"K": 0.85, "Zr": 2.23, "Se": -1.15, "F": -0.78}, "mean_basin_volumes_Å3": {"K": 20.6, "Zr": 12.8, "Se": 37.1, "F": 16.3}}, "structure": {"cell": {"a": 7.554, "b": 3.876, "c": 8.904, "beta": 108.17}, "sites": [["K", "2e", 0.1876, 0.25, 0.298], ["Zr", "2e", 0.3241, 0.25, 0.8173], ["Se", "2e", 0.6539, 0.25, 0.3766], ["Se", "2e", 0.6998, 0.25, 0.9696], ["F", "2e", 0.0462, 0.25, 0.7488]], "relaxed_in": "r²SCAN+rVV10", "starting_structure": "a calculated one from the Alexandria database"}, "ground_state": {"method": "r²SCAN+rVV10", "program": "our DFT code", "energy_above_hull_meV_per_atom": 0, "magnetic_order": "none"}, "run_times": {"this_property": ["Our DFT code, r²SCAN+rVV10 single point with Bader charges (10 atoms, 160 k-points): 6 s on 16 vCPUs (AMD EPYC)."]}}